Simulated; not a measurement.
{"formula": "BaAg2Te2", "space_group": "Pnma", "property": "effective masses", "method": {"name": "r²SCAN+rVV10 without spin–orbit coupling or phonons, as the bare bands' conductivity masses, averaged over each edge's carriers at 300 K", "program": "Our DFT code and BoltzTraP2 26.3.1", "known_error": "In our tests against HSE06 with spin–orbit coupling, r²SCAN's mean masses were 8% off for the electrons of 12 semiconductors and 13% off for the holes of nine, which were mostly too light."}, "notes": ["A carrier's mass is the harmonic mean over directions.", "The distance to the next band is the least at one k-point, among the states within 0.1 eV of the edge.", "Spin–orbit coupling on its heavy atoms can change the masses markedly.", "The remaining notes are on the crystal's structure and ground state.", "r²SCAN+rVV10 puts Cu's and Ag's filled d levels too high, so such a compound's gap is typically 0.6 to 1.1 eV too narrow, and can close.", "With spin–orbit coupling a gap in r²SCAN+rVV10 is usually too narrow, so it needn't be nearer the real one than the gap without."], "caution": "The crystal's structure or ground state is in some doubt; see the notes after the results.", "structure": {"cell": {"a": 10.908, "b": 4.602, "c": 11.824}, "sites": [["Ag", "4c", 0.0566, 0.25, 0.0816], ["Ag", "4c", 0.0574, 0.25, 0.5475], ["Ba", "4c", 0.2543, 0.25, 0.8066], ["Te", "4c", 0.3149, 0.25, 0.5196], ["Te", "4c", 0.4794, 0.25, 0.1886]], "relaxed_in": "r²SCAN+rVV10", "starting_structure": "a calculated one from the Materials Project"}, "values": {"electron_mass_mₑ": 0.49, "electron_masses_by_direction_mₑ": {"along b": 0.21, "along a": 1.3, "along c": 1.4}, "electron_density_of_states_mass_mₑ": 0.68, "effective_density_of_conduction_states_at_300_K_per_cm3": 1.4e+19, "conduction_bottom_at": "Γ", "distance_to_the_next_conduction_band_eV": 0.0, "hole_mass_mₑ": 0.5, "hole_masses_by_direction_mₑ": {"along b": 0.22, "along a": 1.2, "along c": 1.9}, "hole_density_of_states_mass_mₑ": 0.73, "effective_density_of_valence_states_at_300_K_per_cm3": 1.6e+19, "valence_top_at": "Γ", "distance_to_the_next_valence_band_eV": 0.15}, "ground_state": {"method": "r²SCAN+rVV10", "program": "our DFT code", "energy_above_hull_meV_per_atom": 0, "magnetic_order": "none"}, "notes_on_the_results": {"notes": ["The remaining notes are on the crystal's structure and ground state.", "An estimate puts this formula's other structure higher. It rests on a stored DFT result in VASP's r²SCAN+rVV10, shifted by a fit to the scale of our DFT code's r²SCAN+rVV10. Only the shift depends on a structure that a learned potential relaxed.", "The ground state's band edges weren't searched for again with spin–orbit coupling, so its gap with that may be too wide."]}, "run_times": {"this_property": ["Our DFT code, r²SCAN+rVV10 single point with band energies, 6 runs (20 atoms, 20 k-points): from 16 s (bands at 24 k-points) to 71 s (bands at 320 k-points) on 16 vCPUs (AMD EPYC), summing to 4.0 min.", "BoltzTraP2, band interpolation and Boltzmann transport (20 atoms, 8 bands, 502 irreducible k-points): 9 s on 4 vCPUs (AMD EPYC).", "Together these used 64 vCPU-minutes."]}}